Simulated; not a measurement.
{"formula": "CaSe", "space_group": "Fm-3m", "property": "the gap and the moments in a hybrid functional", "method": {"name": "a hybrid functional, starting from the crystal as relaxed in r²SCAN+rVV10", "program": "dft", "settings": {"hybrid": "B3LYP"}, "run_in": "B3LYP", "as_run": ["The DFT code calculated the crystal as relaxed in r²SCAN+rVV10, with no atom moved, in B3LYP, which has 20% exact exchange at every range, with parameters fitted to molecules."], "in_general": "Bands and any moments are made self-consistent in the hybrid from the ground state's magnetic order, with atoms held and without spin–orbit coupling. The less a crystal screens, the more exact exchange it needs. In our tests against 125 nonmagnetic solids' measured gaps, HSE06 was mostly nearer where PBE0 gave under 5 eV, which averaged 0.5 too wide. PBE0 was nearer above. Beyond 6.5 eV both fell short. The DFT code gives the levels and the moments, and our own scripts find the band edges among them."}, "notes": ["The DFT code calculated the crystal as relaxed in r²SCAN+rVV10, with no atom moved, in B3LYP, which has 20% exact exchange at every range, with parameters fitted to molecules."], "values": {"band_gap_by_B3LYP_in_eV": 3.45}, "structure": {"cell": {"a": 5.909}, "sites": [["Ca", "4a", 0, 0, 0], ["Se", "4b", 0.5, 0.5, 0.5]], "relaxed_in": "r²SCAN+rVV10", "starting_structure": "a measured one from the Crystallography Open Database"}, "notes_on_the_results": {"notes": ["Band gap (B3LYP): 3.45 eV, indirect, from Γ to X. The least direct gap is 4.46 eV, at X. r²SCAN+rVV10's own gap is 2.45 eV, and its least direct gap is 3.41 eV."]}, "run_times": {"this_calculation": ["B3LYP single point (2 atoms, 6×6×6 k-mesh): 3 s on 16 vCPUs (Intel Xeon)."]}}